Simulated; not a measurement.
{"formula": "SiO2", "space_group": "P2_1/c", "property": "Seebeck coefficient against doping and temperature", "of": {"carriers": "holes"}, "method": {"name": "Boltzmann equation at a constant relaxation time, on HSE06's bands with spin–orbit coupling, as our own script fitted them to its levels and r²SCAN's", "program": "The DFT code and BoltzTraP2 26.3.1", "known_error": "In our only tests with gaps over 1 eV in r²SCAN, on three oxides and TiCoSb, whose gaps reach 2.2 eV, it fell short of all 14 measured coefficients, typically by a third."}, "notes": ["BoltzTraP2 interpolated the bands from 126 k-points that symmetry leaves distinct, and misses further points near the edges by about 1 meV.", "Each mass is that of one parabolic band with as many holes and the same conductivity or Seebeck coefficient.", "The values without an axis are for grains of all orientations side by side. In so low a symmetry the axes are the conductivity's principal ones, which are found anew at each doping and temperature.", "While one sign of carrier conducts, the coefficient depends on how the relaxation time changes with energy, and not on its length. The second set of values has scattering in proportion to the density of states, which in doped crystals missed measurements by more, nearly always falling short, and sometimes had the wrong sign.", "Doping only moves the Fermi level in the static crystal's bands, which is crude at 10²¹ per cm³. Phonon drag and polarons are left out, and whether the crystal can be so doped or so heated isn't calculated.", "The remaining notes are on the crystal's structure and ground state.", "The gap in r²SCAN is typically 20 to 30% too narrow, by our tests."], "caution": "Some of these results are doubtful; see the notes after them.", "values": {"net_doping_per_cm3": [1e+18, 1e+19, 1e+20, 1e+21], "seebeck_coefficient_microvolt_per_K": {"300 K": [645, 447, 256, 112], "600 K": [760, 562, 366, 185], "900 K": [812, 614, 416, 224]}, "seebeck_coefficient_with_scattering_by_density_of_states_microvolt_per_K": {"300 K": [571, 374, 184, 35], "600 K": [676, 478, 282, 108], "900 K": [741, 543, 346, 161]}, "seebeck_coefficient_by_axis_microvolt_per_K": {"best conducting": {"300 K": [655, 458, 267, 122], "600 K": [768, 570, 373, 189], "900 K": [813, 614, 417, 222]}, "second": {"300 K": [638, 441, 250, 107], "600 K": [754, 556, 360, 181], "900 K": [812, 614, 416, 226]}, "third": {"300 K": [638, 440, 248, 100], "600 K": [754, 556, 360, 184], "900 K": [812, 613, 416, 225]}}, "conductivity_over_relaxation_time_1e18_per_ohm_m_s": {"300 K": [0.008, 0.08, 0.78, 6.3], "600 K": [0.0059, 0.059, 0.58, 5.2], "900 K": [0.0046, 0.046, 0.46, 4.3]}, "conductivity_over_relaxation_time_by_axis_1e18_per_ohm_m_s": {"best conducting": {"300 K": [0.0095, 0.095, 0.93, 8.2], "600 K": [0.0076, 0.076, 0.75, 6.9], "900 K": [0.0061, 0.061, 0.6, 5.6]}, "second": {"300 K": [0.009, 0.09, 0.86, 6.7], "600 K": [0.0063, 0.063, 0.62, 5.4], "900 K": [0.0048, 0.048, 0.48, 4.4]}, "third": {"300 K": [0.0056, 0.056, 0.54, 3.9], "600 K": [0.0039, 0.038, 0.38, 3.3], "900 K": [0.003, 0.03, 0.29, 2.7]}}, "fermi_level_below_the_valence_band_top_eV": {"300 K": [-0.13, -0.07, 0.0, 0.09], "600 K": [-0.33, -0.21, -0.09, 0.05], "900 K": [-0.55, -0.38, -0.2, 0.0]}, "conductivity_mass_in_electron_masses": {"300 K": [3.5, 3.5, 3.6, 4.5], "600 K": [4.8, 4.8, 4.8, 5.4], "900 K": [6.1, 6.1, 6.1, 6.6]}, "seebeck_mass_in_electron_masses": {"300 K": [3.2, 3.2, 3.3, 4.1], "600 K": [3.9, 3.9, 4.0, 4.2], "900 K": [3.9, 3.9, 3.9, 3.9]}, "highest_power_factor_over_relaxation_time_1e10_W_per_m_K2_s": {"300 K": 7.9, "600 K": 18, "900 K": 21}, "doping_at_that_power_factor_per_cm3": {"300 K": 1e+21, "600 K": 1e+21, "900 K": 1e+21}, "seebeck_coefficient_at_that_power_factor_microvolt_per_K": {"300 K": 112, "600 K": 185, "900 K": 224}, "gap_of_these_bands_eV": 7.5}, "structure": {"cell": {"a": 8.524, "b": 4.939, "c": 9.796, "beta": 124.09}, "sites": [["Si", "4e", 0.1241, 0.107, 0.2876], ["Si", "4e", 0.374, 0.2414, 0.6628], ["O", "4e", 0.057, 0.7041, 0.768], ["O", "4e", 0.1988, 0.1602, 0.1708], ["O", "4e", 0.2959, 0.164, 0.4754], ["O", "4e", 0.4723, 0.5197, 0.2796]], "relaxed_in": "r²SCAN", "starting_structure": "a calculated one from the Materials Project"}, "ground_state": {"method": "r²SCAN", "program": "dft", "energy_above_hull_meV_per_atom": 8, "magnetic_order": "none"}, "notes_on_the_results": {"notes": ["The bands are r²SCAN's, corrected by a fit to HSE06's own levels at 36 k-points. Near the edges the fit misses a point that is left out of it by about 1 meV, on average.", "The bands have a gap of 7.50 eV, against a gap of 6.33 eV in r²SCAN with spin–orbit coupling.", "Within 0.3 eV of their top, the valence bands have maxima at Γ (one valley), at the zone-boundary point k = (0.5, 0, −0.5) (one valley, 0.11 eV lower), at Γ (one valley, 0.15 eV lower), at the zone-boundary point k = (0.5, 0.5, 0) (one valley, 0.16 eV lower) and further off at other points. Here k is in the reciprocal axes of the conventional cell. Valleys with a barrier of under 15 meV between them count as one.", "The highest power factor is sought among the dopings of 10¹⁷ to 10²¹ per cm³ that give the coefficient the carriers' own sign, and leave the Fermi level within 0.5 eV of the gap. At 300, 600 and 900 K it is still rising at one of those limits.", "The remaining notes are on the crystal's structure and ground state.", "The crystal lies 8 meV per atom above another structure of this formula, a measured one (COD 9005017) in space group P3_221."]}, "run_times": {"this_property": ["r²SCAN+SOC single point with band energies, 4 runs (24 atoms, 32 k-points): from 12 s (bands at 6 k-points) to 46 s (bands at 66 k-points) on 16 vCPUs (AMD EPYC), summing to 1.8 min.", "Gaussian-process model of a hybrid's correction to the bands, 3 runs: 1 to 2 s each on 4 vCPUs (AMD EPYC), summing to 4 s.", "HSE06+SOC single point with band energies, 2 runs (24 atoms, 12 k-points, light settings): 1.8 min (bands at 12 k-points) and 2.4 min (bands at 18 k-points) on 16 vCPUs (AMD EPYC).", "BoltzTraP2, band interpolation and Boltzmann transport (24 atoms, 13 bands, 126 irreducible k-points): 4 s on 4 vCPUs (AMD EPYC).", "BoltzTraP2, band interpolation and search for valleys (24 atoms, 13 bands, 126 irreducible k-points): 2 s on 4 vCPUs (AMD EPYC).", "Together these used 97 vCPU-minutes."]}}